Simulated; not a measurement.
{"formula": "VP2S6", "space_group": "P1", "property": "lattice thermal conductivity", "of": {"temperature_K": 300}, "method": {"name": "the phonons' Boltzmann equation with three-phonon, four-phonon and isotope scattering but none by spins, and wave-like tunnelling between branches, on forces from r²SCAN+rVV10", "program": "The DFT code, phono3py 4.13 and FourPhonon 1.3, with our own scripts for the force constants", "known_error": "In our test of r²SCAN+rVV10 near 300 K on 14 crystals of layers or chains, and none of molecules, it was typically a factor of 1.4 from the measured value, and mostly too high. None of those was a metal or a magnet, or held hydrogen."}, "notes": ["The crystal is taken as perfectly ordered, and any mixing of its elements on one kind of site, as in a solid solution, would usually lower the conductivity, and greatly if their masses differ widely.", "The conductivity is a mean over directions, for the perfect lattice as it is at 0 K, whether or not that survives to this temperature.", "The force constants were fitted to the forces in 70 randomly displaced supercells, with Born charges found by perturbation theory with PBEsol+U, on the crystal as relaxed in that, with a U of 2.4 eV on V.", "Across weak bonds the value is the least sure: in three layered crystals, other random supercells moved it by 11 to 24%, and the ratio of the best direction to the worst by up to 37%.", "The forces are those of the ferromagnetic state that was calculated, at 0 K. Heat that the spins carry is left out, and so is their scattering of phonons. That scattering would lower the lattice's part, above all where the spins are disordered. In our test at 300 K, MnF₂, MnO and MnTe, and NiO and Fe₂O₃ with a U, came out at 0.7 to 1.4 times their measured conductivities, but Cr₂O₃ at 3.4 times.", "The strongest bonds set the cubic forces' share, which says little of a loosely held atom.", "The carriers' medians are weighted by the heat that each mode carries, and that of the free path needn't be the product of the other two. These medians follow whichever modes still carry the heat, so more scattering can raise them.", "The carriers' speed along a direction is only its part that way, and the figures that name no direction are of the mean.", "Branches are counted from the lowest at each wavevector.", "The phonons' mesh has 1,089 wavevectors, and a listed mode's share of the heat is that of all its equivalent wavevectors together. The modes nearest Γ also stand for the longer waves that the mesh misses, so their shares, and those of the lowest frequencies, depend on the mesh.", "Tunnelling between branches is in the conductivity, and is left out of the shares of the heat and of the medians.", "The grains' walls are taken to scatter every phonon. The values by axis within one grain include tunnelling.", "An element's sites are numbered in the order in which the structure lists them.", "The heat capacity and the diffusivity too are the vibrations' alone.", "Wavevectors q are in the reciprocal axes of the conventional cell.", "The remaining notes are on the crystal's structure and ground state.", "Without a U, the gap in r²SCAN+rVV10 of a compound with moments on an open d shell can be several times too narrow.", "r²SCAN+rVV10 can choose the wrong magnetic order, or give one to a crystal that really has none."], "caution": "The crystal's structure or ground state is in some doubt; see the notes after the results.", "values": {"conductivity_W_per_m_K": 7.1, "conductivity_by_axis_W_per_m_K": {"a": 10, "b": 9.7, "c": 3.6}, "principal_conductivities_W_per_m_K": [1.7, 9.7, 10], "isotopically_pure_conductivity_W_per_m_K": 7.2, "conductivity_in_100_nm_grains_W_per_m_K": 4.2, "conductivity_by_axis_within_one_100_nm_grain_W_per_m_K": {"a": 6.0, "b": 5.8, "c": 2.1}, "frequency_below_which_heat_is_carried_in_100_nm_grains_cm-1": {"50%": 66, "90%": 134}, "percent_of_heat_by_the_lowest_three_branches_in_100_nm_grains": 86, "lattice_thermal_diffusivity_mm2_per_s": 4.3, "isochoric_heat_capacity_MJ_per_m3_K": 1.65, "heat_carriers": {"median_free_path_nm": 55, "median_speed_km_per_s": 3.0, "median_lifetime_ps": 16, "percent_of_heat_capacity_that_carries_half_the_heat": 1.4}, "heat_carriers_along_the_best_direction": {"median_speed_km_per_s": 2.7, "median_lifetime_ps": 15, "percent_of_heat_capacity_that_carries_half_the_heat": 0.86}, "heat_carriers_along_the_worst_direction": {"median_speed_km_per_s": 1.9, "median_lifetime_ps": 29, "percent_of_heat_capacity_that_carries_half_the_heat": 0.19}, "frequency_below_which_heat_is_carried_cm-1": {"50%": 55, "90%": 107}, "percent_of_heat_by_frequency_cm-1": {"0 to 40": 37, "40 to 60": 20, "60 to 80": 18, "80 to 100": 13, "100 to 120": 5, "120 to 140": 2, "140 to 160": 1, "over 160": 4}, "percent_of_heat_by_branch": {"1": 20, "2": 31, "3": 40, "4": 2, "5": 1, "6": 1, "7 to 27": 5}, "modes_that_carry_the_most_heat": [{"branch": 3, "at": "q = (0, 1/11, 0)", "equivalent_wavevectors": 2, "frequency_cm-1": 34, "speed_km_per_s": 5.6, "lifetime_ps": 67, "percent_of_heat": 2.3}, {"branch": 3, "at": "q = (1/11, 1/11, 1/9)", "equivalent_wavevectors": 2, "frequency_cm-1": 35, "speed_km_per_s": 5.6, "lifetime_ps": 56, "percent_of_heat": 1.9}, {"branch": 3, "at": "q = (1/11, 0, 0)", "equivalent_wavevectors": 2, "frequency_cm-1": 33, "speed_km_per_s": 5.5, "lifetime_ps": 57, "percent_of_heat": 1.8}, {"branch": 3, "at": "q = (1/11, 1/11, 0)", "equivalent_wavevectors": 2, "frequency_cm-1": 35, "speed_km_per_s": 5.6, "lifetime_ps": 54, "percent_of_heat": 1.7}, {"branch": 3, "at": "q = (0, 1/11, 1/9)", "equivalent_wavevectors": 2, "frequency_cm-1": 34, "speed_km_per_s": 5.5, "lifetime_ps": 54, "percent_of_heat": 1.6}, {"branch": 3, "at": "q = (1/11, 0, 1/9)", "equivalent_wavevectors": 2, "frequency_cm-1": 35, "speed_km_per_s": 5.5, "lifetime_ps": 54, "percent_of_heat": 1.6}, {"branch": 3, "at": "q = (0, 0, 1/9)", "equivalent_wavevectors": 2, "frequency_cm-1": 21, "speed_km_per_s": 3.4, "lifetime_ps": 100, "percent_of_heat": 1.2}, {"branch": 2, "at": "q = (1/11, 0, 0)", "equivalent_wavevectors": 2, "frequency_cm-1": 21, "speed_km_per_s": 3.4, "lifetime_ps": 86, "percent_of_heat": 1.1}], "heat_capacity_weighted_anharmonic_linewidth_percent_of_frequency": 1.1, "cubic_forces_at_classical_thermal_displacements_percent_of_harmonic": 17, "four_phonon_percent_of_heat_carrying_phonons_scattering": 5, "tunnelling_percent_of_conductivity": 1}, "structure": {"cell": {"a": 5.891, "b": 5.93, "c": 7.114, "alpha": 66.01, "beta": 66.42, "gamma": 60.23}, "sites": [["V", "1a", 0, 0, 0], ["P", "1a", 0.6257, 0.5886, 0.1708], ["P", "1a", 0.7286, 0.7024, 0.8281], ["S", "1a", 0.0743, 0.3784, 0.7511], ["S", "1a", 0.2483, 0.8756, 0.2486], ["S", "1a", 0.4088, 0.7568, 0.7513], ["S", "1a", 0.6279, 0.2146, 0.2486], ["S", "1a", 0.7944, 0.0403, 0.7505], ["S", "1a", 0.9165, 0.5908, 0.2485]], "relaxed_in": "r²SCAN+rVV10", "starting_structure": "a calculated one from the Alexandria database"}, "ground_state": {"method": "r²SCAN+rVV10", "program": "dft", "energy_above_hull_meV_per_atom": 35, "magnetic_order": "ferromagnetic", "kind_of_order_is_decided_in_this_method": false}, "notes_on_the_results": {"notes": ["The direction of the lowest principal value lies 1° from the normal to a and b.", "The conductivity would be 6% higher without four-phonon scattering, and 4% lower in the relaxation-time approximation.", "Our own correction for the longest sound waves, which phono3py's mesh samples poorly, gives 10% of the conductivity.", "By the fitted force constants, the lowest optical mode at Γ is 112 cm⁻¹, with 93% of its kinetic energy on S (27% on S1 and 23% on S4); and the lowest mode of the waves that double the cell, at q = (0, 0, 1/2), is 29 cm⁻¹, with 61% of its kinetic energy on S (10% on S6 and 10% on S5), 21% on P (10% on P2 and 10% on P1) and 19% on V. Under 40 cm⁻¹ the fit can be off by tens of cm⁻¹, and can hide a weak instability. A mode can be low because its atoms are heavy, so these shares needn't show which atom is held most loosely.", "A separate calculation of its harmonic spectrum, by frozen waves, found no imaginary mode at its own wavevectors.", "The remaining notes are on the crystal's structure and ground state.", "The crystal's relaxation began in space group R3 with 9 atoms in the primitive cell, and didn't keep that symmetry."]}, "run_times": {"this_property": ["Drawing of randomly displaced supercells: 6 s on 4 vCPUs (AMD EPYC).", "r²SCAN+rVV10 single point, 72 runs (spin-polarised): from 1.8 min (108 atoms, 12 k-points) to 12 min (180 atoms, 12 k-points) on 16 vCPUs (AMD EPYC), summing to 6.1 h.", "r²SCAN+rVV10 single point, 2 runs (180 atoms, 20 k-points, spin-polarised): 6.2 to 6.4 min each on 32 vCPUs (AMD EPYC).", "PBEsol+U single point, 8 runs (spin-polarised): from 16 s (36 atoms, 16 k-points) to 73 s (36 atoms, 64 k-points) on 16 vCPUs (AMD EPYC), summing to 3.5 min.", "PBEsol+U search for the lowest filling of the orbitals (36 atoms, 6 k-points, spin-polarised, light settings): 3.1 min on 4 vCPUs (AMD EPYC).", "PBEsol+U relaxation, 2 runs (36 atoms, spin-polarised): 72 s (60 k-points, 2 steps) and 2.5 min (32 k-points, 11 steps) on 16 vCPUs (AMD EPYC).", "PBEsol+U single point with band energies, 3 runs (9 atoms, 245 k-points, spin-polarised): from 16 s (bands at 15 k-points) to 28 s (bands at 376 k-points) on 16 vCPUs (AMD EPYC), summing to 62 s.", "PBEsol+U DFPT permittivity and Born charges with their ground state (9 atoms, 245 k-points, further k-points of its own for the field's response, spin-polarised): 1.8 min on 16 vCPUs (AMD EPYC).", "phono3py and FourPhonon, phonon Boltzmann transport with three-phonon scattering and randomly sampled four-phonon processes, after a fit of force constants to given forces (9 atoms, 1,089 three-phonon q-points): 15 min on 16 vCPUs (AMD EPYC).", "Together these used 111 vCPU-hours."]}}